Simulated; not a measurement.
{"formula": "ZrFe4Cu", "space_group": "F-43m", "property": "orbital make-up of the electronic states", "method": {"name": "r²SCAN, with Löwdin's projections of the states", "program": "our DFT code", "known_error": "In our tests on 61 crystals, our DFT code and VASP agreed within 0.05 eV on a centre and 1 point on a share nine times in ten, but another choice of orbitals often changes a share by 10 to 60% of itself, and typically moves a centre by 0.1 eV, or by 0.3 for an early metal's d and 0.7 for a metal's p."}, "notes": ["Our DFT code projects the states on free atoms' orbitals, made orthogonal by Löwdin's method, and our own script averages over energy, so counts and shares are approximate.", "A shell's centre is the mean energy of the middle 80% of its filled states, over all its element's atoms, and its marks are the means around their 10% and 90% points. Its count includes its share of the bonds, so a formally empty shell has one too.", "Energies are from the Fermi level, and states are counted down to −12 eV, or −17 for Zr 4d. A shell may have gaps between its marks, so its centre is a mean and needn't be a level. Weight in a distant band can pull a mark far out, and the centre too.", "Densities of states are of both spins, and are converged to about 5%, except beside narrow peaks and in dips. Those at the Fermi level are averaged over about 0.1 eV, so beside a steep edge they take in its tail.", "The rest of the states lies in shells that aren't named, such as most elements' outer s, or in no orbital, as between the atoms. Most metals' empty p shells aren't projected on, so their neighbours' counts and shares take in part of that weight.", "The remaining notes are on the crystal's structure and ground state.", "r²SCAN puts the magnetic metals Cr, Fe and Co too low in energy beside many of their compounds, so one that has been made can seem unstable, most of all where that element is among its competing phases.", "r²SCAN can give a metal moments that are too large, or that the real one lacks, and can choose the wrong order."], "structure": {"cell": {"a": 6.885}, "sites": [["Zr", "4a", 0, 0, 0], ["Fe", "16e", 0.6256, 0.6256, 0.6256], ["Cu", "4c", 0.25, 0.25, 0.25]], "relaxed_in": "r²SCAN", "starting_structure": "a calculated one from the Alexandria database"}, "values": {"filled_shells": {"Zr 4d": {"electrons_per_atom": 3.3, "centre_eV": -2.43, "lower_mark_eV": -4.8, "upper_mark_eV": -0.6}, "Fe 3d": {"electrons_per_atom": 6.8, "centre_eV": -2.54, "lower_mark_eV": -4.4, "upper_mark_eV": -0.9}, "Cu 3d": {"electrons_per_atom": 9.7, "centre_eV": -3.02, "lower_mark_eV": -4.0, "upper_mark_eV": -2.0}}, "states_at_the_fermi_level_per_eV_per_atom": 0.4, "mean_states_per_eV_per_atom_in_ranges_from_the_fermi_level": {"−1.5 to 0 eV": 1.01, "−0.3 to 0 eV": 0.36, "0 to 0.3 eV": 1.1, "0 to 1.5 eV": 0.72}, "shares_at_the_fermi_level_percent": {"Fe 3d": 59, "Zr 4d": 17, "Cu 3d": 3, "the rest": 21}, "states_at_the_fermi_level_per_eV_per_atom_of_its_element": {"Zr 4d": 0.4, "Fe 3d": 0.36, "Cu 3d": 0.083}}, "ground_state": {"method": "r²SCAN", "program": "our DFT code", "energy_above_hull_meV_per_atom": 128, "magnetic_order": "ferrimagnetic"}, "notes_on_the_results": {"notes": ["Within 1.5 eV of the Fermi level the density of states, per eV and atom and averaged over about 0.1 eV, is highest (1.71) at −1.20 eV. Within 1.5 eV of the Fermi level it is lowest (0.30) at −0.10 eV."]}, "run_times": {"this_property": ["Our DFT code, r²SCAN single point with density of states (6 atoms, 9×9×9 k-mesh, 17×17×17 k-mesh for the density of states, spin-polarised): 81 s on 4 vCPUs (AMD EPYC)."]}}